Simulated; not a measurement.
{"formula": "In3AsO7", "space_group": "C222_1", "property": "band gap under pressure", "method": {"name": "r²SCAN, from cells of slightly less and more volume with the shape and atoms relaxed, at 0 K", "program": "dft", "known_error": "In our tests of r²SCAN on nine mostly stiff crystals without moments, the gap's dE/d ln V was on average 1.0 eV from the measured one and its dE/dP 7 meV per GPa, though a soft crystal's error per GPa can be many times that."}, "notes": ["The remaining notes are on the crystal's structure and ground state.", "The gap of an oxide of Zn, Cd, In or tetravalent Sn in r²SCAN is often half the real one."], "caution": "Some of these results are doubtful; see the notes after them.", "structure": {"cell": {"a": 7.125, "b": 9.996, "c": 7.019}, "sites": [["In", "4a", 0.0196, 0, 0], ["In", "8c", 0.2379, 0.2652, 0.7522], ["As", "4a", 0.5015, 0, 0], ["O", "4b", 0, 0.1286, 0.25], ["O", "4b", 0, 0.5493, 0.25], ["O", "4b", 0, 0.86, 0.25], ["O", "8c", 0.1825, 0.3738, 0.0256], ["O", "8c", 0.1903, 0.3768, 0.4775]], "relaxed_in": "r²SCAN", "starting_structure": "a calculated one from the Alexandria database"}, "values": {"gap_slope_with_pressure_meV_per_GPa": null, "gap_slope_with_log_volume_eV": null, "least_direct_gap_slope_with_log_volume_eV": null, "hydrostatic_bulk_modulus_GPa": null}, "ground_state": {"method": "r²SCAN", "program": "dft", "energy_above_hull_meV_per_atom": 25, "band_gap_eV": 1.53, "magnetic_order": "none"}, "notes_on_the_results": {"notes": ["Under pressure the structure rearranges, with atoms moving by up to 0.14 Å, so the numbers that follow may be far off, and don't count as results. With 2% less and more volume (steps of 0.02 in ln V), and the shape and atoms relaxed, the pressure changes by +3.57 and −3.08 GPa, which is a bulk modulus of 166 GPa. Each 1% of volume changes a by 0.63%, b by 0.29% and c by 0.08%. The r²SCAN gap changes by +134 meV when squeezed and by −119 meV when stretched, so dE/d ln V is −6.32 eV and dE/dP is 38.0 meV per GPa. The least direct gap changes by +148 meV when squeezed and by −133 meV when stretched, so its dE/d ln V is −7.00 eV and its dE/dP is 42.1 meV per GPa.", "Its elastic constants didn't settle whether the structure is mechanically stable, and these results are for it with its symmetry kept."]}, "run_times": {"this_property": ["r²SCAN relaxation in a fixed cell, 8 runs (22 atoms, 144 k-points): from 13 s (1 step) to 32 s (4 steps) on 16 vCPUs (AMD EPYC), summing to 3.4 min.", "r²SCAN single point with band energies, 3 runs (22 atoms, 48 k-points, bands at 39 k-points): 11 to 12 s each on 16 vCPUs (AMD EPYC), summing to 35 s.", "Together these used 63 vCPU-minutes."]}}